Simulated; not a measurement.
{"fragment": "MoOI2", "formula": "MoOI2", "face": "hexagonal MoSi₂(10-11)", "about": "Part of a network of reactions for the thermal atomic layer deposition of MoSi2 on itself. The slab was cut from the crystal at rev-vdW-DF2's lattice (a = 4.612, c = 6.600 Å), and is 6.8 Å thick, with its lowest 45% of atoms held and Si outermost. In rev-vdW-DF2 it had the lowest surface energy, by only 0.7%, of 24 endings of 6 low-index faces that aren't polar, each in its smallest cell, at chemical potentials midway between those of the film's equilibria with its two neighbouring solids. In rev-vdW-DF2's tests of this slab with Cl, CO and an adatom, a finer k-mesh than the energies' moved an energy of adsorption by up to 0.02 eV (1.5%), a wider cell (where the site was the same) by 0.02 eV (1.3%), and more held layers by 0.03 eV (2.0%), where the percentages are of those energies' mean size. The solid MoSi2 of a cycle's reactions is the usual form, against which this one's static energy is +0.028 eV an atom in rev-vdW-DF2. The film is taken to be this form of the crystal, though it may grow in another, or be amorphous.", "method": "Plane-wave PAW DFT. rev-vdW-DF2 made the structures and vibrations, from starts that learned potentials proposed, and r²SCAN+rVV10, optB88-vdW and RPBE are single points on those structures. optB88-vdW is close kin to rev-vdW-DF2, so their agreement shows little, and RPBE has no dispersion, so it binds large fragments too weakly. A star marks what is adsorbed. Each fragment is alone in its cell on a clean face, where a film that grows is crowded and rough. Energies are electronic, with no zero-point energy unless they say so. The slab is Mo18Si42, with its lowest 27 atoms held, in a cell of 1.07 nm² by 22.5 Å, with a dipole correction. Its k-mesh is 2×2 shifted for structures and 3×3 for energies, which are extrapolated from a Gaussian smearing of 0.2 eV. Each energy had a search for lower electronic states. rev-vdW-DF2's also tested for a magnet, and the other methods have spin only where it found one. Free molecules and solids were relaxed in rev-vdW-DF2 too, in cells and meshes of their own, and each method has one cutoff for them and the slab. Atoms count as bonded within 1.22 times the sum of their covalent radii plus 0.1 Å, and hollows of different stacking aren't told apart. Wavenumbers are with the slab held still, so by the reduced mass the stretch of a bond to one of its atoms is too low, by up to about half where that atom is much the lighter.", "search": "The learned potential PET-MAD relaxed 112 starts, which were made by docking it at random sites. It then tried 64 changes to the lowest. Another learned potential relaxed 144 more starts. DFT relaxed 5 of the proposed structures.", "known_errors": ["Against 9 binding energies of H, O and small molecules on Ru, Rh and Ir, derived from measurements, the mean absolute error was 0.33 eV (29% of the mean size) in rev-vdW-DF2, 0.49 (43%) in r²SCAN+rVV10, 0.33 (29%) in optB88-vdW and 0.29 (25%) in RPBE. In rev-vdW-DF2, all of them were too strong. RPBE's error is mostly that of NH₃ and two alkanes, which it binds too weakly or not at all. In rev-vdW-DF2, 7 differences between them of over 0.2 eV (0.61 on average) were 25% off, and 100% had the right sign. So rev-vdW-DF2 missed our pass mark (0.2 eV and 25%, with differences under 50% off and 85% right in sign). Trends between faces are barely tested. No measured case had a halogen, a precursor or a large ligand, or was on Mo or a compound.", "In all 26 whole reactions that were checked against tabulated enthalpies (of metal halides, carbonyls and RuO₄), all four methods put the way from the gaseous precursor to the film too far uphill, by a mean 1.6 to 1.9 eV a molecule (47% to 57% of the mean size). Their spread doesn't show this error, and how it's shared among the steps is unknown.", "A random 75 early fragments were searched again, about three times as hard and from another seed. In rev-vdW-DF2 that found a state over 0.1 eV lower (3% of a mean formation energy) in 6 of them, by at most 0.8 eV. The larger ones among them had had about 50 to 65 starts on PET-MAD, where later ones have 112."], "first_starts_that_became_something_else_on_PET-MAD": {"MoOI* + I*": 16, "MoI2* + O*": 4, "MoO* + 2 I*": 1, "MoI* + I* + O*": 1}, "adsorption_energy_eV": {"reaction": "MoOI2(g) → MoOI2*", "unpaired_electrons_in_the_gas": 2, "rev-vdW-DF2": -4.71, "r²SCAN+rVV10": -4.7, "optB88-vdW": -4.7, "RPBE": -2.89, "range": "1.82 eV, 43% of their mean size (0.01 eV without RPBE)", "signs": "agree"}, "formation_energy_eV": {"reaction": "Mo(solid) + 2 HI(g) + H2O(g) → MoOI2* + 2 H2(g)", "rev-vdW-DF2": -3.76, "r²SCAN+rVV10": -3.9, "optB88-vdW": -4.04, "RPBE": -2.46, "range": "1.58 eV, 45% of their mean size (0.28 eV without RPBE)", "signs": "agree"}, "desorption": {"about": "Whole, by detailed balance with an ideal gas, assuming that every collision sticks with no barrier, on 15 sites a nm². It may react sooner. The adsorbate's atoms vibrate harmonically on a rigid slab, with imaginary modes and those under 50 cm⁻¹ raised to that, which understates the entropy of what is loosely bound.", "°C": [200, 300, 400], "rev-vdW-DF2_zero_point_change_on_adsorbing_eV": 0.04, "free_energy_of_adsorption_at_10_Pa_eV": {"rev-vdW-DF2": [-3.15, -2.84, -2.53], "r²SCAN+rVV10": [-3.14, -2.83, -2.52], "optB88-vdW": [-3.14, -2.82, -2.52], "RPBE": [-1.33, -1.01, -0.7]}, "log10_rate_constant_per_s": {"rev-vdW-DF2": [-29.9, -21.3, -15.4], "r²SCAN+rVV10": [-29.8, -21.3, -15.3], "optB88-vdW": [-29.8, -21.3, -15.3], "RPBE": [-10.5, -5.3, -1.7], "range": [19.4, 16.0, 13.7], "range_without_RPBE": [0.1, 0.0, 0.1]}}, "in_rev-vdW-DF2": {"bonded": "Mo to 2 Mo and 3 Si; I to 1 Si; O to 1 Mo and 1 Si", "bonds_to_the_slab_Å": {"Mo1–Si(s)": [2.4, 2.75, 3.08], "Mo1–Mo(s)": [2.55, 2.76], "I3–Si(s)": [2.77], "O4–Si(s)": [1.72], "O4–Mo(s)": [2.16]}, "own_bonds_Å": {"Mo1–I2": 2.75, "Mo1–I3": 2.85, "Mo1–O4": 2.03}, "bader_charge_e": -1.27, "bader_charges_e": {"Mo1": 0.78, "I2": -0.36, "I3": -0.33, "O4": -1.35}, "work_function_eV": {"clean": 5.07, "with_it": 5.25}, "d_band_centre_of_the_bonded_atoms_when_clean_eV": -0.19, "largest_move_of_a_slab_atom_Å": 0.44, "wavenumbers_cm-1": "26 33 45 70 91 102 165 198 230 337 378 610", "poses_and_their_eV_above_it_on_the_structures_mesh": [["Mo to 2 Mo and 3 Si; I to 1 Si; O to 1 Mo and 1 Si", 0.0], ["Mo to 2 Mo and 3 Si; I to 2 Si; O to 1 Mo and 1 Si", 0.69], ["Mo to 1 Mo and 4 Si; I to 2 Si; O to 1 Si", 0.74]], "structure_Å": "Mo1 0.00 0.00 0.65; I2 1.25 1.10 2.84; I3 -1.19 -2.05 2.24; O4 -1.87 0.77 0.52; Mo(s) 0.37 -1.06 -1.64; Mo(s) -1.00 1.85 -1.14; Si(s) -1.78 -2.25 -0.46; Si(s) 1.55 1.48 -0.42; Si(s) 2.39 -1.25 0.13; Si(s) -3.48 0.34 0.10"}, "run_times": ["a search for a fragment's poses with the learned potential PET-MAD (64 atoms): 362 s on 16 vCPUs (AMD EPYC).", "relaxations with a learned potential, and not DFT (64 atoms): 17 s on one shared H100.", "rev-vdW-DF2 relaxation of a slab, 6 runs (60 to 64 atoms): 35 to 362 s each on 16 vCPUs (AMD EPYC, Intel Xeon).", "rev-vdW-DF2 single point on a slab, with a search for lower electronic states, 3 runs (60 to 64 atoms): 17 to 202 s each on 16 vCPUs (AMD EPYC).", "r²SCAN+rVV10 single point on a slab, with a search for lower electronic states, 2 runs (60 to 64 atoms): 61 to 225 s each on 16 vCPUs (AMD EPYC, Intel Xeon).", "optB88-vdW single point on a slab, with a search for lower electronic states, 2 runs (60 to 64 atoms): 19 to 101 s each on 16 vCPUs (AMD EPYC, Intel Xeon).", "RPBE single point on a slab, with a search for lower electronic states, 2 runs (60 to 64 atoms): 14 to 34 s each on 16 vCPUs (AMD EPYC, Intel Xeon).", "rev-vdW-DF2 force constants of an adsorbate by finite differences in the DFT code (64 atoms): 285 s on 16 vCPUs (Intel Xeon)."]}